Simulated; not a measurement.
{"reaction": "[Cu(H₂O)₆]²⁺ + C₆H₁₂NO₄⁻ ⇌ [Cu(C₆H₁₂NO₄)(H₂O)₂]⁺ + 4 H₂O", "what": "Binding of C₆H₁₂NO₄⁻, to give Cu(II) with 1 × bicinate, at a net charge of +1", "ligand": {"name": "bicinate", "as_a_neutral_molecule": "C₆H₁₃NO₄", "SMILES_without_its_movable_protons,_and_with_its_donors_numbered": "[N:1](CC[O-:4])(CC[O-:5])CC([O-:2])=[O:3]"}, "about": "An equilibrium in water at 25 °C and infinite dilution, of the sort that decides what wet etches, cleans and polishes dissolve and keep in solution. A complex here has one central atom, and is given in its lowest form found, with whatever number of bound waters that has. Ions and ligands are crossed to fill series, so many of these species would really precipitate, polymerise or react further, or form too slowly to be seen, and none of that is considered.", "series": ["Binding of C₆H₁₂NO₄⁻, to give M(II) with 1 × bicinate, at a net charge of +1", "Binding of L, with a charge of −1, to give Cu(II) with 1 × L, at a net charge of +1", "Binding of C₆H₁₂NO₄⁻, to give Cu(II) with n × bicinate, at a net charge of +2 − n"], "method": {"solvent": "There are two models of the water, both inside a continuum. The fuller one gives each solute 12 explicit outer waters, beyond any that are bound to its centre. The other has no outer waters. The continuum has no hydrogen bonds, and hydrates small or highly charged ions too weakly, so without outer waters a reaction that neutralises charge is often too favourable by many powers of ten.", "structures": "The learned potential OrbMol-v2, with a cheap continuum and corrections from DFT, searched the number of bound waters, the donors, the protons' places, the shape and the conformation. The lowest forms were then relaxed in B3LYP-D4 by PySCF, in C-PCM water with SMD's radii, with def2-SVP on H to F, def2-TZVP on heavier atoms (less the main groups' f functions), and diffuse functions on N, chalcogens and halogens. They were ranked by their free energy in ωB97M-V, the main method, less 8 kJ/mol for each bound water, which is our estimate of its gain from outer waters. The lowest was given outer waters, as were any close second and any likely form with one or two more bound waters, which may last only among outer ones. The lowest of those was then taken, by that method and the potential's vibrations, or by DFT's own where those were in doubt. It's used in every method. The model with no outer waters uses the form from which that cluster was begun, which needn't be its own lowest. Except under its clusters, a species is described below as it is with no outer waters.", "outer_waters": "The learned potential searched about 250 arrangements of the outer waters on that form, and B3LYP-D4 relaxed the whole of the likeliest cluster in which the solute keeps its protons and ligands. Its vibrations are from one-sided differences of DFT's forces, less the potential's estimate of their anharmonic error. A solute X has the chemical potential of X(H₂O)₁₂, less that of (H₂O)₁₂ at a twelfth of the liquid's concentration. One minimum so stands for the liquid's many arrangements. Bound waters may come off as it relaxes, which leaves more than 12 outer ones, and those further ones are subtracted at water's own chemical potential. The solute's conformation isn't searched again among the waters, so it may keep an inner hydrogen bond that they would really open. A free ligand, or an ion with only water's ligands, usually has the mean of two or three independent searches. Any CCSD(T) value with outer waters is ωB97M-V's, plus what CCSD(T) changes in the reaction without them, in which each proton is for this counted as H₃O⁺ less H₂O. There is none if a species has another form among the waters.", "free_energies": "All methods share the terms for nuclear motion: a rigid rotor with B3LYP-D4's unscaled harmonic vibrations, from differences of its forces, with Grimme's free-rotor entropy for modes under about 100 cm⁻¹. Small imaginary wavenumbers, which waters' nearly free turns often give, count as real. The terms include the spin's multiplicity and the symmetry number, which for a complex and its clusters is that of its donors on the nearest ideal polyhedron, halved if it's chiral and its ligand isn't. A linear complex has the whole molecule's, if that is larger. Other forms, conformers and orbital degeneracy aren't counted. Solutes are at 1 mol/L, and water is the pure liquid.", "energies": "Final energies are single points by PySCF, in the def2-TZVPD basis with density fitting, in SMD's continuum of water at 25 °C, with SMD18's radii for Br and I and at least 2 Å for each metal. Elements past Kr have def2's scalar-relativistic core potentials, and there is no other relativity, no spin–orbit coupling and no counterpoise correction. The second continuum is C-PCM, with 1.2 times the van der Waals radii (1.32 Å for H, and at least 2.4 Å for metals) and no surface tensions. The values in a vacuum are on the same structures. There most ions with two or more negative charges don't bind their last electrons, which only the basis holds in. Open shells are unrestricted. Several fillings of the centre's open shell were tried where its levels lie close.", "water": "With outer waters, a water molecule's chemical potential is the step from (H₂O)₁₂ to (H₂O)₁₃, by the means of about 16 searches of each. Without them, it's that of one molecule in the continuum, at 55.34 mol/L.", "properties": "Charges, spins and Wiberg's bond orders are of ωB97M-V's orbitals in SMD, in intrinsic atomic orbitals that are built on the free atoms' Hartree–Fock orbitals. The frontier levels are that calculation's too, where the lowest empty one is often a diffuse state, and the dipole is about the centre of mass.", "tests": "Of 464 species that were searched again with twice the starts, 13 came out over 14 kJ/mol lower with outer waters, which is 2.5 powers of ten in a constant, and 13 as much higher. The largest fall was 25 kJ/mol. Of 925 searches of outer waters on ions that had several, 1 ended over 25 kJ/mol above their middle one, or the lower of two. Such a stray is left out, but wouldn't be noticed in a complex with a ligand, which nearly always has only one. In 189 reactions with no outer waters, ωB97M-V/def2-QZVPPD was 2.9 kJ/mol from the main method on average (4.2% of their free energies' mean size). In 189 reactions with no outer waters, ωB97M-V by Psi4 was 0.9 kJ/mol from the main method on average (1.3% of their free energies' mean size).", "runs": "The runs below include those on rival forms, whose warnings needn't apply to the forms that are used."}, "results": [{"model": "with 12 outer waters", "equation": "[Cu(H₂O)₆]²⁺ + C₆H₁₂NO₄⁻ ⇌ [Cu(C₆H₁₂NO₄)(H₂O)₂]⁺ + 4 H₂O", "known_error": "Against 553 binding constants that were measured, or follow from measured constants, ωB97M-V's values with 12 outer waters were 2.5 powers of ten off on average (50% of their mean size), with a mean error of +1.8. The other methods' average misses were: PBE0-D3(BJ) 3.3, r²SCAN-D4 2.9, CCSD(T) 2.5 (on 131). Between like-charged cases that differ only in the ion or the ligand, the 2741 changes were off by 67% of their measured mean size, and 92% of the 1754 of a power of ten or more had the right sign. Within one oxidation state, the 2708 changes were off by 67% of their measured mean size, and 92% of the 1736 of a power of ten or more had the right sign. The check of ωB97M-V, whose marks were 2 powers of ten, 50% and 85%, was missed. For the 80 with a ligand that we class, like this one, as binding by three or more donors, the mean error was +6.2, with a standard deviation of 4.0. For the 137 with this case's charges, the mean error was +1.3, with a standard deviation of 2.0. For the 59 with this ion, the mean error was +2.8, with a standard deviation of 2.0. Too few have this ligand to give an error for those.", "scatter": "Independent searches of one solute's outer waters scatter by about 6 kJ/mol, which here is a standard deviation of about 1.3 in the value.", "log₁₀ K of binding": {"ωB97M-V": 14.3, "PBE0-D3(BJ)": 16.5, "r²SCAN-D4": 16.3}, "agreement": "The 3 methods agree in sign, and span 2.2, or 15% of ωB97M-V's value. They share the structures and the model of the water, whose errors aren't in that spread."}, {"model": "with no outer waters", "equation": "[Cu(H₂O)₆]²⁺ + C₆H₁₂NO₄⁻ ⇌ [Cu(C₆H₁₂NO₄)(H₂O)₂]⁺ + 4 H₂O", "known_error": "Against 553 binding constants that were measured, or follow from measured constants, ωB97M-V's values with no outer waters were 9.3 powers of ten off on average (185% of their mean size), with a mean error of +9.3. The other methods' average misses were: PBE0-D3(BJ) 10.0, r²SCAN-D4 10.1, LC-ωPBE-D3(BJ) 10.4, CCSD(T) 9.1 (on 188). Between like-charged cases that differ only in the ion or the ligand, the 2741 changes were off by 121% of their measured mean size, and 93% of the 1754 of a power of ten or more had the right sign. Within one oxidation state, the 2708 changes were off by 120% of their measured mean size, and 93% of the 1736 of a power of ten or more had the right sign. The check of ωB97M-V, whose marks were 2 powers of ten, 50% and 85%, was missed. For the 80 with a ligand that we class, like this one, as binding by three or more donors, the mean error was +16.8, with a standard deviation of 9.9. For the 137 with this case's charges, the mean error was +7.7, with a standard deviation of 4.2. For the 59 with this ion, the mean error was +9.6, with a standard deviation of 5.4. Too few have this ligand to give an error for those.", "log₁₀ K of binding": {"ωB97M-V": 22.6, "PBE0-D3(BJ)": 22.8, "r²SCAN-D4": 23.4, "LC-ωPBE-D3(BJ)": 25.9}, "agreement": "The 4 methods agree in sign, and span 3.3, or 15% of ωB97M-V's value. They share the structures and the model of the water, whose errors aren't in that spread.", "in_another_continuum": {"ωB97M-V in C-PCM": 25.3}}], "free_energy's_parts_kJ_per_mol": {"ωB97M-V energy in a vacuum": -781.0, "ωB97M-V SMD solvation": 712.9, "B3LYP-D4 nuclear motion, with spin and symmetry": -60.8, "total with no outer waters": -128.9, "ωB97M-V change to the model with outer waters": 47.6, "total with 12 outer waters": -81.4}, "species": [{"species": "[Cu(H₂O)₆]²⁺", "spin": "doublet", "spins_tried": ["doublet"], "ωB97M-V_⟨S²⟩": 0.751, "coordination_number": 6, "shape": "octahedral", "bonds_to_the_centre": [{"donor": "H₂O", "B3LYP-D4_lengths_Å": [2.022, 2.025, 2.027, 2.028, 2.302, 2.309], "ωB97M-V_bond_orders": [0.18, 0.18, 0.18, 0.18, 0.07, 0.07]}], "ωB97M-V_charges_e": {"Cu": 1.49, "H₂O, on average": 0.09}, "ωB97M-V_spin_on_the_centre": 0.81, "most_positive_proton": {"on": "O", "ωB97M-V_charge_e": 0.442, "B3LYP-D4_bond_length_Å": 0.973}, "ωB97M-V_levels_eV": {"highest filled": -11.1, "lowest empty": -1.126}, "ωB97M-V_dipole_D": 3.8, "ωB97M-V_SMD_solvation_energy_kJ_per_mol": -919.8, "B3LYP-D4_zero_point_energy_kJ_per_mol": 385.2, "B3LYP-D4_symmetric_stretch_of_the_bonds_to_the_centre_cm⁻¹": 373, "symmetry_number": 24, "searched": {"relaxations by the learned potential": 264, "constitutions ranked by DFT": 8, "forms that DFT began to relax": 6}, "other_forms": [{"form": "[Cu(H₂O)₅]²⁺", "spin": "doublet", "shape": "square pyramidal", "donors": {"H₂O": 5}, "free_energy_above_it_with_no_outer_waters_kJ_per_mol": {"ωB97M-V": 5.5, "PBE0-D3(BJ)": 2.9, "r²SCAN-D4": 5.8, "LC-ωPBE-D3(BJ)": -0.2}}, {"form": "[Cu(H₂O)₄]²⁺", "spin": "doublet", "shape": "square planar", "donors": {"H₂O": 4}, "free_energy_above_it_with_no_outer_waters_kJ_per_mol": {"ωB97M-V": 33.1, "PBE0-D3(BJ)": 29.0, "r²SCAN-D4": 35.6, "LC-ωPBE-D3(BJ)": 23.6}}], "its_clusters_with_outer_waters": [{"hydrogen_bonds_given_to_the_outer_waters": 12, "hydrogen_bonds_taken_from_them": 5, "ωB97M-V_charge_on_them_e": 0.58, "B3LYP-D4_bonds_to_the_centre_Å": {"H₂O": [2.018, 2.023, 2.03, 2.035, 2.403, 2.435]}, "ωB97M-V_chemical_potential_less_that_with_no_outer_waters_kJ_per_mol": -25.5}, {"hydrogen_bonds_given_to_the_outer_waters": 12, "hydrogen_bonds_taken_from_them": 4, "ωB97M-V_charge_on_them_e": 0.6, "B3LYP-D4_bonds_to_the_centre_Å": {"H₂O": [1.963, 1.994, 2.066, 2.082, 2.33, 2.508]}, "ωB97M-V_chemical_potential_less_that_with_no_outer_waters_kJ_per_mol": -27.8}, {"hydrogen_bonds_given_to_the_outer_waters": 12, "hydrogen_bonds_taken_from_them": 4, "ωB97M-V_charge_on_them_e": 0.62, "B3LYP-D4_bonds_to_the_centre_Å": {"H₂O": [2.004, 2.019, 2.022, 2.033, 2.425, 2.428]}, "ωB97M-V_chemical_potential_less_that_with_no_outer_waters_kJ_per_mol": -25.9}]}, {"species": "C₆H₁₂NO₄⁻", "spin": "singlet", "the_ligands'_movable_protons_are_on": {"alcohol O": 2}, "most_positive_proton": {"on": "O", "ωB97M-V_charge_e": 0.372, "B3LYP-D4_bond_length_Å": 0.985}, "ωB97M-V_most_negative_donor's_charge_e": -0.76, "ωB97M-V_levels_eV": {"highest filled": -7.805, "lowest empty": 1.123}, "ωB97M-V_dipole_D": 12.23, "ωB97M-V_SMD_solvation_energy_kJ_per_mol": -266.5, "B3LYP-D4_zero_point_energy_kJ_per_mol": 498.7, "symmetry_number": 1, "searched": {"relaxations by the learned potential": 440, "constitutions ranked by DFT": 7, "forms that DFT began to relax": 13}, "its_clusters_with_outer_waters": [{"hydrogen_bonds_given_to_the_outer_waters": 0, "hydrogen_bonds_taken_from_them": 7, "ωB97M-V_charge_on_them_e": -0.53, "ωB97M-V_chemical_potential_less_that_with_no_outer_waters_kJ_per_mol": -14.4}, {"hydrogen_bonds_given_to_the_outer_waters": 0, "hydrogen_bonds_taken_from_them": 7, "ωB97M-V_charge_on_them_e": -0.47, "ωB97M-V_chemical_potential_less_that_with_no_outer_waters_kJ_per_mol": -15.6}, {"hydrogen_bonds_given_to_the_outer_waters": 0, "hydrogen_bonds_taken_from_them": 7, "ωB97M-V_charge_on_them_e": -0.48, "ωB97M-V_chemical_potential_less_that_with_no_outer_waters_kJ_per_mol": -11.0}]}, {"species": "[Cu(C₆H₁₂NO₄)(H₂O)₂]⁺", "spin": "doublet", "spins_tried": ["doublet"], "ωB97M-V_⟨S²⟩": 0.752, "coordination_number": 6, "shape": "distorted octahedral", "opposite_each_other": ["H₂O and amine N of C₆H₁₂NO₄", "H₂O and carboxyl O of C₆H₁₂NO₄", "alcohol OH of C₆H₁₂NO₄ and alcohol OH of C₆H₁₂NO₄"], "bonds_to_the_centre": [{"donor": "carboxyl O of C₆H₁₂NO₄", "B3LYP-D4_lengths_Å": [1.949], "ωB97M-V_bond_orders": [0.25]}, {"donor": "amine N of C₆H₁₂NO₄", "B3LYP-D4_lengths_Å": [2.063], "ωB97M-V_bond_orders": [0.24]}, {"donor": "alcohol OH of C₆H₁₂NO₄", "B3LYP-D4_lengths_Å": [2.381, 2.384], "ωB97M-V_bond_orders": [0.06, 0.06]}, {"donor": "H₂O", "B3LYP-D4_lengths_Å": [2.037, 2.06], "ωB97M-V_bond_orders": [0.16, 0.15]}], "ωB97M-V_charges_e": {"Cu": 1.38, "C₆H₁₂NO₄": -0.57, "H₂O, on average": 0.09}, "ωB97M-V_spin_on_the_centre": 0.73, "the_ligands'_movable_protons_are_on": {"alcohol O, bound to the centre": 2}, "most_positive_proton": {"on": "O", "ωB97M-V_charge_e": 0.439, "B3LYP-D4_bond_length_Å": 0.972}, "ωB97M-V_levels_eV": {"highest filled": -9.781, "lowest empty": -0.56}, "ωB97M-V_dipole_D": 13.86, "ωB97M-V_SMD_solvation_energy_kJ_per_mol": -350.2, "B3LYP-D4_zero_point_energy_kJ_per_mol": 638.0, "symmetry_number": 1, "searched": {"relaxations by the learned potential": 264, "constitutions ranked by DFT": 32, "forms that DFT began to relax": 9}, "other_forms": [{"form": "[Cu(C₆H₁₂NO₄)(H₂O)]⁺", "spin": "doublet", "shape": "square pyramidal", "donors": {"amine N of C₆H₁₂NO₄": 1, "alcohol OH of C₆H₁₂NO₄": 2, "carboxyl O of C₆H₁₂NO₄": 1, "H₂O": 1}, "the_ligands'_movable_protons_are_on": {"alcohol O, bound to the centre": 2}, "free_energy_above_it_with_no_outer_waters_kJ_per_mol": {"ωB97M-V": 3.1, "PBE0-D3(BJ)": -1.5, "r²SCAN-D4": 0.6, "LC-ωPBE-D3(BJ)": -4.2}}, {"form": "[Cu(C₆H₁₂NO₄)(H₂O)₃]⁺", "spin": "doublet", "shape": "octahedral", "donors": {"amine N of C₆H₁₂NO₄": 1, "alcohol OH of C₆H₁₂NO₄": 1, "carboxyl O of C₆H₁₂NO₄": 1, "H₂O": 3}, "the_ligands'_movable_protons_are_on": {"alcohol O": 1, "alcohol O, bound to the centre": 1}, "free_energy_above_it_with_no_outer_waters_kJ_per_mol": {"ωB97M-V": 18.9, "PBE0-D3(BJ)": 17.2, "r²SCAN-D4": 15.0, "LC-ωPBE-D3(BJ)": 23.5}}], "B3LYP-D4_harmonic_wavenumbers_cm⁻¹": "31 53 86 89 102 118 139 151 153 161 166 173 196 210 246 262 290 300 309 322 353 368 375 431 465 480 484 526 538 540 595 630 651 732 840 877 904 908 939 978 1005 1057 1059 1069 1086 1108 1154 1200 1229 1260 1282 1285 1305 1320 1336 1372 1384 1396 1435 1438 1441 1447 1464 1481 1486 1568 1581 1645 3046 3047 3052 3054 3086 3100 3101 3133 3136 3139 3740 3743 3794 3796 3815 3821", "B3LYP-D4_atoms_Å": "Cu 0.000 0.000 0.000; N -1.197 1.433 0.876; C -1.465 0.985 2.269; C -0.198 0.601 3.010; O 0.440 -0.464 2.293; C -2.455 1.495 0.084; C -2.200 1.636 -1.405; O -1.425 0.513 -1.842; C -0.448 2.717 0.836; C 0.939 2.600 0.212; O 1.293 1.442 -0.222; O 1.657 3.607 0.146; H -2.136 0.118 2.214; H -1.984 1.785 2.823; H 0.491 1.454 3.104; H -0.474 0.271 4.025; H -3.071 2.341 0.432; H -3.012 0.568 0.276; H -3.172 1.660 -1.924; H -1.667 2.571 -1.637; H -0.331 3.124 1.850; H -1.010 3.469 0.266; O -1.352 -1.537 0.229; O 1.314 -1.306 -0.847; H 0.905 -1.995 -1.397; H -0.976 -2.302 0.697; H -1.667 -1.878 -0.624; H 1.366 -0.531 2.569; H 1.971 -0.870 -1.415; H -1.022 0.714 -2.700", "forms_compared_with_outer_waters": {"about": "Each is from its own search, and as DFT left it. Their free energies are by ωB97M-V and the learned potential's vibrations, and are unsure by about 10 kJ/mol. ", "forms": [{"form": "[Cu(C₆H₁₂NO₄)(H₂O)₂]⁺", "spin": "doublet", "shape": "octahedral", "donors": {"amine N of C₆H₁₂NO₄": 1, "alcohol OH of C₆H₁₂NO₄": 2, "carboxyl O of C₆H₁₂NO₄": 1, "H₂O": 2}, "the_ligands'_movable_protons_are_on": {"alcohol O, bound to the centre": 2}, "free_energy_kJ_per_mol": 0}, {"form": "[Cu(C₆H₁₂NO₄)(H₂O)₃]⁺", "spin": "doublet", "shape": "octahedral", "donors": {"amine N of C₆H₁₂NO₄": 1, "alcohol OH of C₆H₁₂NO₄": 1, "carboxyl O of C₆H₁₂NO₄": 1, "H₂O": 3}, "the_ligands'_movable_protons_are_on": {"alcohol O": 1, "alcohol O, bound to the centre": 1}, "free_energy_kJ_per_mol": 12}]}, "its_clusters_with_outer_waters": [{"hydrogen_bonds_given_to_the_outer_waters": 6, "hydrogen_bonds_taken_from_them": 5, "ωB97M-V_charge_on_them_e": 0.2, "B3LYP-D4_bonds_to_the_centre_Å": {"carboxyl O of C₆H₁₂NO₄": [1.952], "amine N of C₆H₁₂NO₄": [2.109], "alcohol OH of C₆H₁₂NO₄": [2.412, 2.45], "H₂O": [2.015, 2.036]}, "ωB97M-V_chemical_potential_less_that_with_no_outer_waters_kJ_per_mol": -28.6}], "the_first_cluster's_B3LYP-D4_atoms_Å": "Cu 0.000 0.000 0.000; N -0.925 1.735 0.764; C -1.302 1.446 2.172; C -0.120 0.979 3.005; O 0.445 -0.182 2.403; C -2.122 2.008 -0.072; C -1.821 1.914 -1.558; O -1.432 0.573 -1.855; C 0.064 2.840 0.686; C 1.445 2.360 0.278; O 1.499 1.213 -0.301; O 2.448 3.066 0.464; H -2.072 0.664 2.153; H -1.740 2.348 2.632; H 0.648 1.762 3.096; H -0.484 0.750 4.021; H -2.524 3.007 0.166; H -2.888 1.264 0.188; H -2.731 2.185 -2.117; H -1.022 2.612 -1.855; H 0.118 3.392 1.634; H -0.241 3.567 -0.081; O -1.484 -1.298 0.418; O 1.170 -1.509 -0.708; H 0.806 -1.948 -1.526; H -1.192 -1.908 1.133; H -1.737 -1.887 -0.346; H 1.431 -0.231 2.527; H 2.097 -1.225 -0.935; H -0.870 0.515 -2.677; O 2.489 1.036 -2.900; H 3.099 0.301 -2.699; H 2.126 1.235 -2.010; O -2.821 -4.098 2.411; H -3.523 -3.528 2.760; H -1.994 -3.570 2.501; O -3.705 -0.813 -2.536; H -2.894 -0.289 -2.322; H -3.814 -0.731 -3.496; O 3.061 -0.667 2.510; H 2.921 -1.538 2.082; H 3.553 -0.117 1.859; O -2.244 -2.897 -1.592; H -2.693 -3.661 -1.148; H -2.934 -2.317 -1.992; O 0.139 0.031 -3.930; H 1.020 0.366 -3.630; H 0.143 -0.923 -3.699; O 3.746 -0.885 -1.237; H 4.058 -0.227 -0.569; H 4.341 -1.645 -1.158; O -3.381 -4.893 -0.151; H -3.170 -4.627 0.780; H -2.978 -5.767 -0.264; O 4.366 1.009 0.668; H 5.263 1.328 0.848; H 3.806 1.812 0.547; O 0.067 -2.582 -2.894; H 0.440 -3.388 -3.279; H -0.810 -2.834 -2.500; O 2.040 -3.081 1.383; H 2.515 -3.873 1.090; H 1.711 -2.645 0.563; O -0.437 -2.718 2.606; H -0.184 -1.774 2.754; H 0.384 -3.099 2.225"}], "run_times": ["a search by a learned potential (OrbMol-v2, with a cheap continuum), with single points by B3LYP-D4 in C-PCM water in PySCF, 2 runs (3 to 19 atoms): 18 to 197 s each on 8 vCPUs (AMD EPYC).", "relaxation of the likeliest forms by B3LYP-D4 in C-PCM water, in PySCF, 3 runs (19 to 23 atoms): 225 to 597 s each on 8 vCPUs (AMD EPYC, Intel Xeon).", "a search by a learned potential (OrbMol-v2, with a cheap continuum), with single points and forces by B3LYP-D4 in C-PCM water in PySCF (19 atoms): 230 s on 8 vCPUs (AMD EPYC).", "relaxation of the likeliest forms by B3LYP-D4 in C-PCM water, in PySCF (3 atoms): 17 s on 4 vCPUs (AMD EPYC).", "vibrations by B3LYP-D4 in C-PCM water, in PySCF (3 atoms): 5 s on 4 vCPUs (AMD EPYC).", "def2-TZVPD single points in PySCF, in four functionals in SMD water, and in ωB97M-V also in C-PCM and a vacuum, 7 runs (3 to 23 atoms): 11 to 1,092 s each on 4 vCPUs (AMD EPYC).", "vibrations by B3LYP-D4 in C-PCM water, in PySCF, 5 runs (13 to 27 atoms): 98 to 1,319 s each on 16 vCPUs (AMD EPYC, Intel Xeon).", "a search of outer waters by a learned potential (OrbMol-v2, with a cheap continuum), 8 runs (55 to 69 atoms): 794 to 2,126 s each on 32 vCPUs (AMD EPYC).", "relaxation with outer waters by B3LYP-D4 in C-PCM water, in PySCF, 6 runs (55 to 59 atoms): 736 to 1,263 s each on 16 vCPUs (AMD EPYC).", "vibrations with outer waters by B3LYP-D4 in C-PCM water, in PySCF, 21 runs (55 to 66 atoms): 1,742 to 5,131 s each on 32 vCPUs (AMD EPYC, Intel Xeon).", "def2-TZVPD single points in PySCF, in three functionals in SMD water, 3 runs (55 atoms): 1,244 to 1,498 s each on 16 vCPUs (AMD EPYC).", "a search by a learned potential (OrbMol-v2, with a cheap continuum), with single points by B3LYP-D4 in C-PCM water in PySCF (23 atoms): 289 s on 16 vCPUs (AMD EPYC).", "a search by a learned potential (OrbMol-v2, with a cheap continuum), with single points and forces by B3LYP-D4 in C-PCM water in PySCF, 2 runs (23 to 39 atoms): 237 to 1,720 s each on 16 vCPUs (AMD EPYC).", "def2-TZVPD single points in PySCF, in three functionals in SMD water, 5 runs (59 to 69 atoms): 695 to 2,554 s each on 32 vCPUs (AMD EPYC, Intel Xeon).", "relaxation of the likeliest forms by B3LYP-D4 in C-PCM water, in PySCF (33 atoms): 1,352 s on 16 vCPUs (AMD EPYC).", "def2-TZVPD single points in PySCF, in four functionals in SMD water, and in ωB97M-V also in C-PCM and a vacuum, 4 runs (27 to 33 atoms): 1,056 to 1,768 s each on 8 vCPUs (AMD EPYC, Intel Xeon).", "vibrations by B3LYP-D4 in C-PCM water, in PySCF, 2 runs (30 to 33 atoms): 1,078 to 1,435 s each on 32 vCPUs (AMD EPYC).", "relaxation with outer waters by B3LYP-D4 in C-PCM water, in PySCF, 2 runs (66 to 69 atoms): 1,316 to 1,622 s each on 32 vCPUs (AMD EPYC)."]}